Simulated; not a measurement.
{"formula": "Sr2FeAuO6", "space_group": "C2/m", "property": "electric field gradients and quadrupole couplings", "method": {"name": "r²SCAN+U (U = 2.5 eV on Fe)", "program": "dft", "known_error": "These runs use the DFT code's usual PAW data, as the ground state did."}, "notes": ["The gradients are for atoms at rest. Vzz is the tensor's principal value of largest size. A coupling is the size of eQVzz/h, for the isotope's tabulated quadrupole moment Q (Stone, IAEA, INDC(NDS)-0833, 2021). A site's number counts its element's sites in the structure's order.", "Spin–orbit coupling is left out, which can move the gradients at and beside Au. In our tests it moved some heavy elements' by next to nothing, and Bi's in Bi₂Se₃ by over half.", "The gradients are those of the magnetic state, whose order, uneven filling of the orbitals or slight distortion can give a site a gradient or an asymmetry that the structure's symmetry forbids. Where it makes a site's atoms differ, the largest is given. An NQR line leaves out the hyperfine field of that order, which would split it.", "The remaining notes are on the crystal's structure and ground state.", "In our tests on oxides, the gap in r²SCAN with a U missed measured ones by 0.5 eV on average, and was about as often too wide as too narrow.", "r²SCAN+U can choose the wrong magnetic order, or give one to a crystal that really has none."], "structure": {"cell": {"a": 9.668, "b": 5.559, "c": 5.653, "beta": 125.79}, "sites": [["Sr", "4i", 0.2501, 0, 0.7536], ["Fe", "2a", 0, 0, 0], ["Au", "2d", 0, 0.5, 0.5], ["O", "4i", 0.2474, 0, 0.3094], ["O", "8j", 0.0341, 0.2484, 0.7862]], "relaxed_in": "r²SCAN+U (U = 2.5 eV on Fe)", "starting_structure": "a calculated one from the Alexandria database"}, "values": {"sites": {"Sr": {"Vzz_1e21_V_per_m2": -3.15, "asymmetry": 0.54, "isotope": "87Sr", "quadrupole_coupling_size_MHz": 23.2, "highest_NQR_line_MHz": 3.78}, "Fe": {"Vzz_1e21_V_per_m2": -0.76, "asymmetry": 0.49}, "Au": {"Vzz_1e21_V_per_m2": -1.21, "asymmetry": 0.51, "Vzz_axis": "at 52° to its shortest bond (to O)", "isotope": "197Au", "quadrupole_coupling_size_MHz": 16.0, "highest_NQR_line_MHz": 8.35}, "O1": {"Vzz_1e21_V_per_m2": 17.3, "asymmetry": 0.02, "isotope": "17O", "quadrupole_coupling_size_MHz": 10.7, "highest_NQR_line_MHz": 3.21}, "O2": {"Vzz_1e21_V_per_m2": 17.6, "asymmetry": 0.04, "isotope": "17O", "quadrupole_coupling_size_MHz": 10.9, "highest_NQR_line_MHz": 3.27}}}, "ground_state": {"method": "r²SCAN+U", "program": "dft", "energy_above_hull_meV_per_atom": 73, "magnetic_order": "antiferromagnetic"}, "notes_on_the_results": {"notes": ["By Löwdin's projections in the DFT code, Au's d orbitals hold 8.60 electrons, and dxy + dx²−y² − (dxz + dyz)/2 − dz² is +0.02, with z along the axis of Vzz. These counts move charge from anions to cations, so they compare only between sites with like neighbours, and to about 0.03 electron. A positive imbalance makes Vzz more positive, but uneven p orbitals, which aren't counted, often outweigh it.", "The gradient at Au is less sure than the known error says. Those of linear gold(I) were 11 to 38% too small, and those of square-planar gold(III) up to 1.9 mm/s off, most of all where the measured one is near zero.", "The remaining notes are on the crystal's structure and ground state.", "The crystal's relaxation began in space group R-3 with 10 atoms in the primitive cell, and didn't keep that symmetry."]}, "run_times": {"this_property": ["r²SCAN+U single point with electric field gradients (20 atoms, 168 k-points, spin-polarised): 36 s on 16 vCPUs (Intel Xeon).", "r²SCAN+U single point (20 atoms, 168 k-points, spin-polarised): 65 s on 16 vCPUs (AMD EPYC).", "Together these used 27 vCPU-minutes."]}}